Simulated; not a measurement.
{"formula": "Mn3Pd5", "space_group": "P4/mmm", "property": "orbital make-up of the electronic states", "method": {"name": "r²SCAN, with Löwdin's projections of the states", "program": "our DFT code", "known_error": "In our tests on 61 crystals, our DFT code and VASP agreed within 0.05 eV on a centre and 1 point on a share nine times in ten, but another choice of orbitals often changes a share by 10 to 60% of itself, and typically moves a centre by 0.1 eV, or by 0.3 for an early metal's d and 0.7 for a metal's p."}, "notes": ["Our DFT code projects the states on free atoms' orbitals, made orthogonal by Löwdin's method, and our own script averages over energy, so counts and shares are approximate.", "A shell's centre is the mean energy of the middle 80% of its filled states, over all its element's atoms, and its marks are the means around their 10% and 90% points. Its count includes its share of the bonds, so a formally empty shell has one too.", "Energies are from the Fermi level, and states are counted down to −12 eV. A shell may have gaps between its marks, so its centre is a mean and needn't be a level. Weight in a distant band can pull a mark far out, and the centre too.", "Densities of states are of both spins, and are converged to about 5%, except beside narrow peaks and in dips. Those at the Fermi level are averaged over about 0.1 eV, so beside a steep edge they take in its tail.", "The remaining notes are on the crystal's structure and ground state.", "r²SCAN can give a metal moments that are too large, or that the real one lacks, and can choose the wrong order.", "r²SCAN's large moments on Mn made several metals' volumes over 5% too large in our tests."], "caution": "Some of these results are doubtful; see the notes after them.", "values": {"filled_shells": {"Mn 3d": {"electrons_per_atom": 5.4, "centre_eV": -3.4, "lower_mark_eV": -4.9, "upper_mark_eV": -1.5}, "Pd 4d": {"electrons_per_atom": 9.4, "centre_eV": -2.99, "lower_mark_eV": -4.9, "upper_mark_eV": -1.2}}, "states_at_the_fermi_level_per_eV_per_atom": 0.25, "mean_states_per_eV_per_atom_in_ranges_from_the_fermi_level": {"−1.5 to 0 eV": 0.89, "−0.3 to 0 eV": 0.22, "0 to 0.3 eV": 0.33, "0 to 1.5 eV": 0.48}, "shares_at_the_fermi_level_percent": {"Pd 4d": 37, "Mn 3d": 17, "the rest": 46}, "states_at_the_fermi_level_per_eV_per_atom_of_its_element": {"Mn 3d": 0.12, "Pd 4d": 0.15}}, "structure": {"cell": {"a": 2.844, "c": 14.604}, "sites": [["Mn", "1a", 0, 0, 0], ["Mn", "2h", 0.5, 0.5, 0.375], ["Pd", "1b", 0, 0, 0.5], ["Pd", "2g", 0, 0, 0.2563], ["Pd", "2h", 0.5, 0.5, 0.1202]], "relaxed_in": "r²SCAN", "starting_structure": "a calculated one from the Alexandria database"}, "ground_state": {"method": "r²SCAN", "program": "our DFT code", "energy_above_hull_meV_per_atom": 20, "magnetic_order": "antiferromagnetic"}, "notes_on_the_results": {"notes": ["Within 1.5 eV of the Fermi level the density of states, per eV and atom and averaged over about 0.1 eV, is highest (1.58) at the lower end of that range. Within 1.5 eV of the Fermi level it is lowest (0.21) at −0.15 eV.", "The rest of the states lies in shells that aren't named, such as most elements' outer s, or in no orbital, as between the atoms. At the Fermi level it is so large that the named shells are a poor description. Most metals' empty p shells aren't projected on, so their neighbours' counts and shares take in part of that weight.", "The remaining notes are on the crystal's structure and ground state.", "Another structure of this formula, one from the Materials Project in space group Cmmm, lies 18 meV per atom below the crystal.", "In its magnetic order, a distortion strains the crystal by up to 0.3%, which is averaged out in the structure that is given."]}, "run_times": {"this_property": ["Our DFT code, r²SCAN single point with density of states (16 atoms, 243 k-points, 1,280-point k-mesh for the density of states, spin-polarised): 75 s on 16 vCPUs (AMD EPYC)."]}}